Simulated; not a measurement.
{"formula": "Ca4P6O19", "space_group": "P-1", "property": "point defect", "of": {"defect": "Mg on Ca's site", "site": ["Ca", "2i", 0.0264, 0.1837, 0.1478]}, "method": {"name": "HSE06 supercell at one k-point, with the atoms held where r²SCAN left them after a search in PBEsol, and corrected for its size", "program": "VASP 6.6.1, with our DFT code for the band gap and the permittivities, and pydefect 0.10.1 for the correction"}, "notes": ["An electron that might trap itself beside it wasn't sought.", "The remaining notes are on the crystal's structure and ground state.", "The gap in r²SCAN is typically 20 to 30% too narrow, by our tests."], "caution": "Some of these results are doubtful; see the notes after them.", "structure": {"cell": {"a": 6.872, "b": 9.173, "c": 12.82, "alpha": 109.59, "beta": 99.91, "gamma": 91.63}, "sites": [["Ca", "2i", 0.0264, 0.1837, 0.1478], ["Ca", "2i", 0.0986, 0.6484, 0.3338], ["Ca", "2i", 0.1878, 0.0094, 0.6348], ["Ca", "2i", 0.3537, 0.8716, 0.1223], ["P", "2i", 0.125, 0.1875, 0.88], ["P", "2i", 0.2049, 0.6307, 0.6212], ["P", "2i", 0.2728, 0.0526, 0.3754], ["P", "2i", 0.2857, 0.4621, 0.0923], ["P", "2i", 0.3733, 0.3314, 0.5833], ["P", "2i", 0.465, 0.759, 0.8496], ["O", "2i", 0.0023, 0.1172, 0.9436], ["O", "2i", 0.0061, 0.7753, 0.2126], ["O", "2i", 0.0496, 0.5941, 0.6795], ["O", "2i", 0.1113, 0.0958, 0.2973], ["O", "2i", 0.1286, 0.4324, 0.1523], ["O", "2i", 0.1601, 0.7245, 0.5462], ["O", "2i", 0.1792, 0.9681, 0.4417], ["O", "2i", 0.2197, 0.2677, 0.6307], ["O", "2i", 0.2404, 0.35, 0.9652], ["O", "2i", 0.2891, 0.0892, 0.8369], ["O", "2i", 0.2887, 0.477, 0.5504], ["O", "2i", 0.3066, 0.8138, 0.9163], ["O", "2i", 0.3355, 0.6204, 0.0943], ["O", "2i", 0.3502, 0.1336, 0.1202], ["O", "2i", 0.3892, 0.2156, 0.4635], ["O", "2i", 0.3902, 0.7255, 0.7181], ["O", "2i", 0.4241, 0.6185, 0.3492], ["O", "2i", 0.4378, 0.9725, 0.3201], ["O", "2i", 0.4901, 0.4047, 0.1422]], "relaxed_in": "r²SCAN", "starting_structure": "a calculated one from the Materials Project"}, "values": {"stable_charges": null, "transition_levels": null}, "ground_state": {"method": "r²SCAN", "program": "our DFT code", "energy_above_hull_meV_per_atom": 1, "magnetic_order": "none"}, "notes_on_the_results": {"notes": ["Charges from +2 to −2 were calculated, in a supercell of 116 atoms whose images lie 11.3 Å apart. There, at one mean-value k-point, away from Γ, VASP relaxed 20 defect structures with PBEsol, and then, with r²SCAN, the best at each charge that the defect held. A relaxation stops, often at its first step in the second functional, once it is predicted to gain under 4 meV more in the first or 8 meV in the second, and that gain is counted. One that runs out of steps may have up to 50 meV left. The size correction (after Kumagai and Oba) uses a static permittivity of 6.1 to 10.7 by axis. Of three sites it is on the one that is lowest at a charge of 0, by 0.12 and 0.20 eV in PBEsol. Its other charges were started only there, and on another site its levels may differ. Of the four sites that Ca has, only three were calculated.", "VASP then ran HSE06 on four of the defect's structures and on the perfect cell, with the atoms held. Those are the states that were stable in r²SCAN or might become so, and the hybrid hasn't tested any other charge. The valence-band top is the perfect cell's highest level, moved by r²SCAN's step from its k-point to the true top, and the gap of 7.4 eV is HSE06's by our DFT code.", "Its levels in HSE06 aren't settled, since the study in r²SCAN, with self-interaction taken out, traps a hole on it, and the hybrid binds it less than that study does, and by under 0.6 eV if at all, on a structure from that study.", "Counting from the valence-band top, the study from r²SCAN's energies, in the same gap, has (+1/0) at 1.35 eV; (0/−2) at 4.70 eV. That study's energy at a charge of +1 isn't plain r²SCAN's, whose self-interaction tends to spread a carrier. The trapped hole's energy is taken from its orbital, as calculated in the same structure without that carrier. Not all of that study's levels are settled.", "These further numbers aren't settled. By HSE06's own states, at +1, 0, −1 and −2, (+1/0) lies 0.43 eV above the valence-band top, and (0/−2) lies 2.61 eV below the conduction-band bottom."], "on_the_method": {"known_error": "This sort of defect wasn't checked systematically, but donors' levels deeper than 0.1 eV were 0.3 eV from measured ones on average, and anion vacancies' 0.5 eV."}}, "run_times": {"this_property": ["Our DFT code, r²SCAN single point (58 atoms, 18 k-points): 13 s on 16 vCPUs (AMD EPYC).", "Our DFT code, HSE06 single point with band energies (58 atoms, 12 k-points, bands at 1 k-point): 4.4 min on 32 vCPUs (AMD EPYC).", "Our DFT code, r²SCAN single point with band energies (58 atoms, 36 k-points, bands at 4 k-points): 26 s on 16 vCPUs (AMD EPYC).", "Our DFT code, r²SCAN DFPT Γ-point phonons, permittivity and Born charges with their ground state (58 atoms, 18 k-points, further k-points of its own for the field's response): 5.6 min on 16 vCPUs (AMD EPYC).", "pydefect, finite-size charge corrections, 29 runs: 2 to 4 s each on 4 vCPUs, summing to 75 s.", "Its runs, timed or not, include those on the perfect crystal, and the semilocal search for the defect's structures."]}}